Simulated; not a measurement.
{"formula": "Sr2AlNbO6", "space_group": "Fm-3m", "property": "barrier to an ion's migration", "of": {"ion": "Sr", "charge": 2, "mechanism": "interstitial", "path": "the easiest"}, "method": {"name": "HSE06 in a supercell, on paths from nudged elastic bands in the learned potential PET-MAD", "program": "The DFT code, with UPET 0.3.1 and ASE 3.30 for the paths", "known_error": "In our tests on 21 barriers of charged defects in insulators, nearly all of them vacancies, HSE06 missed the measured one by 0.16 eV on average and was too low in 17, where r²SCAN missed by 0.13 eV."}, "notes": ["The barrier is the least energy, above the lowest form of one isolated interstitial, at which the hops that were found join into an endless path. The energy to make the interstitial, its binding to other defects, and zero-point motion are left out.", "The potential's own figures, the hops' lengths and the size corrections come from structures that the learned potential PET-MAD relaxed and DFT didn't. The potential was trained on r²SCAN, and has no notion of charge.", "Each energy has its own size correction, for the strain between the defect and its periodic copies, which the potential finds in a cell of 320 atoms.", "HSE06 samples the supercell's whole zone with one special k-point.", "The search follows a limited number of forms and hops, and can miss a lower path.", "Fixed settings of the search for hops, unless a run says otherwise: BFGS relaxes the defect's forms to 0.015 eV/Å or for 150 steps, whichever comes first. Each hop is first relaxed halfway along, in up to 5 of the roomiest ways past the atoms in between. Only hops that may bear on a barrier, and a few more, get a band, by one of those ways. Another way gets one only if its middle lies below that band's top, so a lower way can be missed. A band starts with 5 to 9 images between its ends, and has springs of 1 eV/Å² and the improved tangent. FIRE moves it to 0.3 eV/Å or for 25 steps, and then, with its top image climbing and looser limits for the others, to 0.04 eV/Å or for 80 steps. A band that passes a resting place is split there. A top image that hasn't settled is then moved on its own, by BFGS. A hop is given up if its ends relax to other places, if over 0.12 eV/Å is left on its top image, or if an atom jumps over 2.2 Å between images. In a larger cell BFGS relaxes each form and saddle to 0.01 eV/Å or for 110 steps, with a saddle kept from moving along its unstable mode, or along its band if none is found. It counts as lost there if its fastest atom's distance to one of its 4 nearest neighbours changes by over 0.3 Å. Any band still running 120 minutes into the search is stopped, and so is any relaxation at 180 minutes.", "Fixed settings of the denser bands in PET-MAD: up to 12 hops that still have no saddle, and may decide the easiest path or the barrier that was asked for, get such bands from two starts, and keep the lower. Those have 7 to 35 images between their ends, whatever number the run has set, and springs of 5 eV/Å². FIRE moves them whole for up to 250 steps, and only then do their top images climb, by BFGS. They are given up 220 minutes into the search, and in this potential the search's other two limits on time are 180 minutes longer than usual.", "Fixed settings of DFT's correction of a hop: it takes up to 10 quasi-Newton steps, which start from the potential's force constants and move no atom over 0.2 Å. They end once the next is predicted to change the energy by under 0.02 eV, or 0.06 after the last that is allowed, and that change is added. A saddle whose first forces reach 0.15 eV/Å (rms) is also tested by a step off it, if any step is left. HSE06 takes its own such steps after the semilocal functional's, from that one's geometry and force constants wherever it has settled the cell.", "The remaining notes are on the crystal's structure and ground state.", "In a wide-gap oxide of Ti, V, Nb, Ta, Mo or W, the gap in r²SCAN is typically 0 to 15% below the measured edge of absorption, by our tests."], "structure": {"cell": {"a": 7.788}, "sites": [["Sr", "8c", 0.25, 0.25, 0.25], ["Al", "4a", 0, 0, 0], ["Nb", "4b", 0.5, 0.5, 0.5], ["O", "24e", 0.2455, 0, 0]], "relaxed_in": "r²SCAN", "starting_structure": "a calculated one from the Materials Cloud three-dimensional crystals database, as copied in the data set Massive Atomic Diversity"}, "values": {"barrier_eV": 1.39, "hops_calculated_in_DFT": [{"between": "two like forms of the interstitial", "atoms_move_by_Å": [1.44, 1.22, 1.22], "saddle_above_the_lowest_form_eV": 1.39}], "neighbours_of_the_ion_that_moves_farthest": {"at_the_limiting_saddle": "4 O at 2.21 Å and 2 Al at 2.87 Å", "nearest_other_atom_there": "Sr at 2.66 Å", "nearest_O_there_had_they_not_moved": "1.95 Å"}, "size_correction_in_the_barrier_eV": 0.04, "by_the_learned_potential_alone": {"barrier_eV": 1.14, "energies_along_the_limiting_hop_without_size_correction_eV": [0.0, 0.23, 0.78, 1.1, 0.58, 0.11, 0.0], "limiting_hop_bows_by_Å": 0.0}}, "ground_state": {"method": "r²SCAN", "program": "dft", "energy_above_hull_meV_per_atom": 0, "magnetic_order": "none"}, "notes_on_the_results": {"notes": ["The supercell has 80 atoms and repeats every 11.0 Å, with the crystal's lattice held. The interstitial is made by adding Sr²⁺, against a uniform background charge, so no polaron goes with it. The lattice is r²SCAN's, and HSE06's own could give another barrier. The potential has no notion of charge, so its own energies may be those of another charge.", "As the potential relaxes it, without DFT, the interstitial is a pair of Sr atoms 2.45 Å apart, in place of one on a site of Sr.", "For comparison, r²SCAN by the DFT code puts the limiting saddle 1.43 eV above the same form of the interstitial, with the same correction for the cell's size, where HSE06 has 1.39.", "On the interstitial as r²SCAN had relaxed it, HSE06 found forces of 0.25 eV/Å (rms), and took 1 step, which moved atoms by up to 0.03 Å. On the saddle as r²SCAN had relaxed it, HSE06 found forces of 0.25 eV/Å (rms), and took 1 step, which moved atoms by up to 0.02 Å.", "Of 3 candidate hops, the potential has a finished band for 2. The search dropped 1 of the 3 beforehand, for lying over about 5 eV halfway or for sliding to another resting place. With no correction for the cell's size, it has the limiting hop's top at 1.10 eV. The lowest hop that this calculation left to the potential is one in which the interstitial only turns in place, 2 atoms moving by 1.73 and 1.73 Å, with its top at 1.51 eV.", "HSE06's barrier was sought only for the easiest path. In the semilocal functional, the easiest path takes 1.43 eV, and joining hops into one network in all three directions takes 1.43 eV, by a calculation that rests partly on structures which only the potential relaxed.", "In the supercell the potential has 1.10 eV for the saddle that limits its own easiest path, and on the same structures, with no atom moved, a second potential, PET-OMat, has 1.27 eV."]}, "run_times": {"this_property": ["HSE06 single point, 6 runs: from 6 s (10 atoms, 3×3×3 k-mesh) to 44 s (81 atoms, 1 k-point, charged cell) on 16 vCPUs (AMD EPYC), summing to 3.4 min.", "r²SCAN single point, 6 runs: from 5 s (10 atoms, 3×3×3 k-mesh) to 26 s (81 atoms, 1 k-point, charged cell) on 4 vCPUs (AMD EPYC), summing to 2.0 min.", "The learned potential PET-MAD, relaxations and nudged elastic bands for an interstitial's hops, then single points of the smaller cell in PET-OMat (81 atoms, at least 2 paths, minima and saddles relaxed again with 321 atoms): 5.7 min on 16 vCPUs (AMD EPYC).", "The learned potential PET-MAD, finite-difference Hessian to precondition DFT's steps, 2 runs (81 atoms): 78 to 83 s each on 4 vCPUs (Intel Xeon).", "Together these used 2.7 vCPU-hours."]}}